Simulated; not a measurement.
{"formula": "BaLaCuS3", "space_group": "Pnma", "property": "spin–orbit splittings at the band edges", "method": {"name": "r²SCAN with spin–orbit coupling", "program": "dft", "known_error": "In our tests on 11 semiconductors with no atom heavier than tellurium, r²SCAN's split-off energies were typically 5% under the measured ones (in Carrier and Wei, arXiv:cond-mat/0403409), while its gaps are usually too narrow, and its spin splittings have had only one test against measurement (Sakano et al., arXiv:1205.3005)."}, "notes": ["The bands, and so the gap, were made self-consistent with spin–orbit coupling, with no atom moved.", "The crystal has an inversion, which with time reversal keeps every level twofold, so no band's spins are split.", "The remaining notes are on the crystal's structure and ground state.", "A crystal with this formula and space group has been made, but this one began from another, predicted structure, and needn't have the same arrangement of atoms.", "r²SCAN+rVV10 puts Cu's and Ag's filled d levels too high, so such a compound's gap is typically 0.6 to 1.1 eV too narrow, and can close."], "caution": "The crystal's structure or ground state is in some doubt; see the notes after the results.", "values": {"r²SCAN_gap_without_the_coupling_eV": 1.47, "r²SCAN_gap_with_the_coupling_eV": 1.47, "valence_top_at": "Γ", "conduction_bottom_at": "Γ", "valence_spin_splitting_meV": 0, "valence_spin_splitting_coefficient_α_eV_Å": 0, "conduction_spin_splitting_meV": 0, "conduction_spin_splitting_coefficient_α_eV_Å": 0}, "structure": {"cell": {"a": 10.907, "b": 4.132, "c": 13.128}, "sites": [["Ba", "4c", 0.2086, 0.25, 0.0073], ["La", "4c", 0.4887, 0.25, 0.7748], ["Cu", "4c", 0.2642, 0.25, 0.2836], ["S", "4c", 0.1051, 0.25, 0.4024], ["S", "4c", 0.2475, 0.25, 0.6867], ["S", "4c", 0.4487, 0.25, 0.3726]], "relaxed_in": "r²SCAN+rVV10", "starting_structure": "a calculated one from the Open Quantum Materials Database"}, "ground_state": {"method": "r²SCAN+rVV10", "program": "dft", "energy_above_hull_meV_per_atom": 14, "magnetic_order": "none"}, "notes_on_the_results": {"notes": ["Without the coupling, neither edge is a threefold level that lies clear of the other bands, so no split-off energy is given.", "The remaining notes are on the crystal's structure and ground state.", "The crystal lies 14 meV per atom above another structure of this formula, one from the Materials Project in space group Pnma too but with its atoms arranged differently."]}, "run_times": {"this_property": ["r²SCAN single point (24 atoms, 20 k-points): 19 s on 4 vCPUs (AMD EPYC).", "r²SCAN single point (24 atoms, 72 k-points): 19 s on 16 vCPUs (AMD EPYC).", "r²SCAN single point with band energies (24 atoms, 20 k-points, bands at 42 k-points): 17 s on 16 vCPUs (AMD EPYC).", "r²SCAN single point with band energies (24 atoms, 20 k-points, bands at 4 k-points): 19 s on 4 vCPUs (AMD EPYC).", "r²SCAN+SOC single point with band energies (24 atoms, 20 k-points, with a search for the band edges over many further k-points): 41 s on 16 vCPUs (AMD EPYC).", "Together these used 23 vCPU-minutes."]}}